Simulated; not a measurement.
{"formula": "HfNi12Zn2Ga", "space_group": "P4/mmm", "property": "magnetic moments under pressure", "method": {"name": "r²SCAN, from cells of slightly less and more volume with the shape and atoms relaxed, at 0 K", "program": "dft", "known_error": "In our tests of r²SCAN on three strongly magnetic metals, the net moment's fall with pressure was within 12% of the measured one in two of them, but three times too small in YFe₂, and in 29 crystals whose d ln m/d ln V was 1 or more, another meta-GGA found no magnetic order in half, and typically differed by a factor of two in the rest."}, "notes": ["The values leave out spin–orbit coupling.", "The remaining notes are on the crystal's structure and ground state.", "r²SCAN can give a metal moments that are too large, or that the real one lacks, and can choose the wrong order."], "caution": "The crystal's structure or ground state is in some doubt; see the notes after the results.", "structure": {"cell": {"a": 3.6, "c": 14.119}, "sites": [["Hf", "1a", 0, 0, 0], ["Ni", "1c", 0.5, 0.5, 0], ["Ni", "1d", 0.5, 0.5, 0.5], ["Ni", "2h", 0.5, 0.5, 0.2555], ["Ni", "4i", 0, 0.5, 0.1343], ["Ni", "4i", 0, 0.5, 0.3778], ["Zn", "2g", 0, 0, 0.2564], ["Ga", "1b", 0, 0, 0.5]], "relaxed_in": "r²SCAN", "starting_structure": "a calculated one, made by putting other elements into a structure from the Materials Project or the Crystallography Open Database and relaxing it with the learned potential PET-OMat"}, "values": {"log_moment_slope_with_log_volume": 1.04, "hydrostatic_bulk_modulus_GPa": 196}, "ground_state": {"method": "r²SCAN", "program": "dft", "energy_above_hull_meV_per_atom": 16, "magnetic_order": "ferromagnetic", "kind_of_order_is_decided_in_this_method": false}, "notes_on_the_results": {"notes": ["With 2% less and more volume (steps of 0.02 in ln V), and the shape and atoms relaxed, in the same magnetic order, the pressure changes by +4.11 and −3.74 GPa, which is a bulk modulus of 196 GPa. Each 1% of volume changes a by 0.34% and c by 0.32%.", "The integral of the spin density's size, which is 0.35 μB per atom, changes by −2.07% when squeezed and by +2.08% when stretched, so d ln m/d ln V is 1.04. The net moment changes by −0.049 and +0.046 μB per formula unit.", "The remaining notes are on the crystal's structure and ground state.", "The magnetic order is undecided, since the lowest states are too close to rank with confidence."]}, "run_times": {"this_property": ["r²SCAN relaxation in a fixed cell, 5 runs (16 atoms, 484 k-points, spin-polarised): from 18 s to 44 s (both of those: 1 step) on 16 vCPUs, summing to 2.5 min."]}}